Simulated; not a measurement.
{"formula": "AgSb", "space_group": "C2/m", "property": "orbital make-up of the electronic states", "method": {"name": "r²SCAN, with Löwdin's projections of the states", "program": "our DFT code", "known_error": "In our tests on 61 crystals, our DFT code and VASP agreed within 0.05 eV on a centre and 1 point on a share nine times in ten, but another choice of orbitals often changes a share by 10 to 60% of itself, and typically moves a centre by 0.1 eV, or by 0.3 for an early metal's d and 0.7 for a metal's p."}, "notes": ["Our DFT code projects the states on free atoms' orbitals, made orthogonal by Löwdin's method, and our own script averages over energy, so counts and shares are approximate.", "A shell's centre is the mean energy of the middle 80% of its filled states, over all its element's atoms, and its marks are the means around their 10% and 90% points. Its count includes its share of the bonds, so a formally empty shell has one too.", "Energies are from the Fermi level, and states are counted down to −12 eV, or −17 for Sb 5s and Sb 5p. A shell may have gaps between its marks, so its centre is a mean and needn't be a level. Weight in a distant band can pull a mark far out, and the centre too.", "Densities of states are of both spins, and are converged to about 5%, except beside narrow peaks and in dips. Those at the Fermi level are averaged over about 0.1 eV, so beside a steep edge they take in its tail.", "The rest of the states lies in shells that aren't named, such as most elements' outer s, or in no orbital, as between the atoms. Most metals' empty p shells aren't projected on, so their neighbours' counts and shares take in part of that weight.", "These states are calculated without spin–orbit coupling, which would split Sb 5p."], "values": {"filled_shells": {"Ag 4d": {"electrons_per_atom": 9.8, "centre_eV": -5.05, "lower_mark_eV": -5.9, "upper_mark_eV": -3.9}, "Sb 5s": {"electrons_per_atom": 1.8, "centre_eV": -9.45, "lower_mark_eV": -11.6, "upper_mark_eV": -3.3}, "Sb 5p": {"electrons_per_atom": 3.5, "centre_eV": -3.32, "lower_mark_eV": -6.8, "upper_mark_eV": -0.8}}, "states_at_the_fermi_level_per_eV_per_atom": 0.28, "mean_states_per_eV_per_atom_in_ranges_from_the_fermi_level": {"−1.5 to 0 eV": 0.35, "−0.3 to 0 eV": 0.28, "0 to 0.3 eV": 0.31, "0 to 1.5 eV": 0.34}, "shares_at_the_fermi_level_percent": {"Sb 5p": 70, "Sb 5s": 9, "Ag 4d": 9, "the rest": 12}, "states_at_the_fermi_level_per_eV_per_atom_of_its_element": {"Ag 4d": 0.048, "Sb 5s": 0.051, "Sb 5p": 0.39}}, "structure": {"cell": {"a": 13.173, "b": 3.266, "c": 4.656, "beta": 103.4}, "sites": [["Ag", "4i", 0.1638, 0, 0.0642], ["Sb", "4i", 0.3874, 0, 0.4696]], "relaxed_in": "r²SCAN", "starting_structure": "a calculated one from the Alexandria database"}, "ground_state": {"method": "r²SCAN", "program": "our DFT code", "energy_above_hull_meV_per_atom": 111, "magnetic_order": "none"}, "notes_on_the_results": {"notes": ["Within 1.5 eV of the Fermi level the density of states, per eV and atom and averaged over about 0.1 eV, is highest (0.45) at the lower end of that range. Within 1.5 eV of the Fermi level it is lowest (0.27) at −0.10 eV."]}, "run_times": {"this_property": ["Our DFT code, r²SCAN single point with density of states (4 atoms, 968 k-points, 6,615-point k-mesh for the density of states): 17 s on 16 vCPUs (AMD EPYC)."]}}